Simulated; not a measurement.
{"formula": "NdPt", "space_group": "Pnma", "property": "surface energy and work function", "of": {"face": "(0 0 1)", "termination": "NdPt, with NdPt at 1.19 Å beneath it as cut"}, "method": {"name": "r²SCAN on a slab", "program": "our DFT code", "known_error": "In our r²SCAN tests, work functions were 0.2 eV too low on average and up to 0.7 (37 faces of 16 crystals), and five elements' mean surface energies within 21% of measurement; compounds' are untested."}, "notes": ["The surface stress is rough: in our test on one face of a metal, it went from 0.8 to 1.9 N/m with the mesh and the thickness.", "The cut breaks 17.8 Nd–Nd (3.79 to 3.87 Å), 17.8 Nd–Pt (2.96 to 3.14 Å) and 5.9 Pt–Pt (2.95 Å) bonds per nm², for the two new faces together.", "The slab is bare and stoichiometric. A learned potential (PET-OMat) chose its cut and starting positions, from which r²SCAN relaxed it. A reconstruction may have been missed, and no other thickness was tried.", "The values leave out spin–orbit coupling.", "The remaining notes are on the crystal's structure and ground state.", "Nd is calculated as trivalent, with its 4f electrons held in the core, so their moment and levels are left out. Its PAW file is pslibrary's, regenerated with an added f projector that was set by agreement with VASP.", "The ground state's values with spin–orbit coupling are our DFT code's without it, plus the changes that VASP finds in r²SCAN, since our DFT code can't add it with our PAW files that hold 4f electrons in the core."], "values": {"surface_energy_J_per_m2": 1.12, "work_function_eV": 2.92, "tensile_surface_stress_averaged_over_directions_N_per_m": 1.4, "outer_atoms_move_out_from_slab_middle_A": {"Pt": -0.21, "Nd": -0.1}}, "structure": {"cell": {"a": 7.36, "b": 4.58, "c": 5.708}, "sites": [["Nd", "4c", 0.1828, 0.25, 0.1392], ["Pt", "4c", 0.0444, 0.25, 0.6527]], "relaxed_in": "r²SCAN", "starting_structure": "a calculated one from the Materials Project", "slab": {"atoms": 24, "thickness_A": 17.1, "surface_cell": {"a": 4.58, "b": 7.36, "gamma": 90.0}}}, "ground_state": {"method": "r²SCAN", "program": "our DFT code", "energy_above_hull_meV_per_atom": 0, "magnetic_order_without_4f_moments": "none"}, "run_times": {"this_property": ["The learned potential PET-OMat, first guess at the structure, which DFT may not use (8 atoms): 9 s on 4 vCPUs (AMD EPYC).", "The learned potential PET-OMat, screening and relaxations of candidate slabs, 3 runs (at most 112 atoms): from 27 s (1 face) to 2.9 min (13 faces) on 16 vCPUs, summing to 3.9 min.", "Our DFT code, r²SCAN relaxation in a fixed cell (32 atoms, 28 k-points, cell with vacuum, 4 steps): 5 s on one H100 GPU.", "Our DFT code, r²SCAN relaxation in a fixed cell, 3 runs (cell with vacuum): from 25 s (16 atoms, 56 k-points, 4 steps) to 48 s (24 atoms, 40 k-points, 5 steps) on 16 vCPUs (Intel Xeon), summing to 1.8 min.", "Our DFT code, r²SCAN single point, 3 runs: from 41 s (8 atoms, 1,152 k-points) to 2.9 min (32 atoms, 50 k-points, cell with vacuum) on 4 vCPUs, summing to 4.4 min.", "Our DFT code, r²SCAN single point, 4 runs: from 17 s (8 atoms, 1,080 k-points) to 67 s (16 atoms, 120 k-points, cell with vacuum) on 16 vCPUs (Intel Xeon), summing to 2.4 min.", "Together these used 2.5 vCPU-hours and 5 s of an H100.", "These runs were for 4 cuts of its faces together."]}}